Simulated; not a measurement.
{"formula": "As2Se3", "space_group": "R-3m", "property": "orbital make-up of the electronic states", "method": {"name": "r²SCAN+rVV10, with Löwdin's projections of the states", "program": "our DFT code", "known_error": "In our tests on 61 crystals, our DFT code and VASP agreed within 0.05 eV on a centre and 1 point on a share nine times in ten, but another choice of orbitals often changes a share by 10 to 60% of itself, and typically moves a centre by 0.1 eV, or by 0.3 for an early metal's d and 0.7 for a metal's p."}, "notes": ["Our DFT code projects the states on free atoms' orbitals, made orthogonal by Löwdin's method, and our own script averages over energy, so counts and shares are approximate.", "A shell's centre is the mean energy of the middle 80% of its filled states, over all its element's atoms, and its marks are the means around their 10% and 90% points. Its count includes its share of the bonds, so a formally empty shell has one too.", "Energies are from the valence-band top, and states are counted down to −17 eV. A shell may have gaps between its marks, so its centre is a mean and needn't be a level. Weight in a distant band can pull a mark far out, and the centre too.", "The shares of the highest filled and the lowest empty state are means over any states that are degenerate with them. Those within 0.3 eV can differ, since a flatter band nearby can outweigh that state.", "The rest of the states lies in shells that aren't named, such as most elements' outer s, or in no orbital, as between the atoms.", "These states are calculated without spin–orbit coupling, which would split Se 4p."], "caution": "The crystal's structure or ground state is in some doubt; see the notes after the results.", "structure": {"cell": {"a": 3.772, "c": 28.113}, "sites": [["As", "6c", 0, 0, 0.3956], ["Se", "3a", 0, 0, 0], ["Se", "6c", 0, 0, 0.2193]], "relaxed_in": "r²SCAN+rVV10", "starting_structure": "a calculated one from the Open Quantum Materials Database"}, "values": {"filled_shells": {"As 4s": {"electrons_per_atom": 1.9, "centre_eV": -10.45, "lower_mark_eV": -14.8, "upper_mark_eV": -2.0}, "As 4p": {"electrons_per_atom": 2.7, "centre_eV": null, "lower_mark_eV": null, "upper_mark_eV": -2.4}, "Se 4p": {"electrons_per_atom": 4.3, "centre_eV": -3.06, "lower_mark_eV": -6.9, "upper_mark_eV": -0.8}}, "shares_within_0.3_eV_of_the_valence_band_top_percent": {"Se 4p": 76, "As 4s": 16, "As 4p": 6, "the rest": 3}, "shares_within_0.3_eV_of_the_conduction_band_bottom_percent": {"As 4p": 63, "Se 4p": 22, "As 4s": 2, "the rest": 14}, "shares_of_the_highest_filled_state_percent": {"Se 4p": 80, "As 4s": 17, "As 4p": 1, "the rest": 2}, "shares_of_the_lowest_empty_state_percent": {"As 4p": 69, "Se 4p": 5, "As 4s": 1, "the rest": 26}}, "ground_state": {"method": "r²SCAN+rVV10", "program": "our DFT code", "energy_above_hull_meV_per_atom": 36, "magnetic_order": "none"}, "notes_on_the_results": {"notes": ["Part of As 4p lies far down, among the s bands, which pull its lower mark down to −11.4 eV, and can pull its centre too, which comes out at −4.72 eV, so neither is given as a value.", "The remaining notes are on the crystal's structure and ground state.", "The crystal lies 36 meV per atom above another structure of this formula, a measured one (COD 9011471) in space group P2_1/c.", "At its size, the gap in r²SCAN+rVV10 is typically 20 to 40% too narrow, by our tests, and can be under half the real one."]}, "run_times": {"this_property": ["Our DFT code, r²SCAN+rVV10 single point with density of states (5 atoms, 9×9×9 k-mesh, 17×17×17 k-mesh for the density of states): 10 s on 16 vCPUs (AMD EPYC)."]}}